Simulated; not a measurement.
{"material": "amorphous Si₆₅Ba₃₅ oxynitride with 55% N", "nominal_atomic_percent": {"Ba": 15.26, "N": 31.03, "O": 25.38, "Si": 28.33}, "how_its_cells_were_made": "The learned potential PET-MAD-S 1.6 cooled 6 melts of about 102 atoms (starting temperature 3400 to 4200 K) at 76 to 93 K/ps, with its pressure corrected to DFT's, to 45% of their starting temperature, and then to 300 K in a few ps. VASP, in r²SCAN+rVV10 without spin, then relaxed each glass's atoms and volume at 0 K. Springs kept the hot anions from pairing. So fast a quench leaves more disorder than a real glass has, and the composition may really crystallise or unmix.", "cell": "Number 4 of 6. One cell's values scatter about the glass's.", "atoms_in_the_cell": {"Ba": 16, "N": 32, "O": 26, "Si": 29}, "structure": {"method": "A learned potential's quench, last relaxed in r²SCAN+rVV10 by our DFT code.", "cubic_cell_side_angstrom": 11.66, "positions_angstrom": {"Ba": [[8.16, 2.16, 9.64], [3.49, 4.0, 6.58], [11.22, 5.73, 6.0], [6.7, 6.95, 4.54], [7.68, 5.61, 8.4], [3.52, 11.26, 4.89], [2.17, 3.04, 10.63], [8.52, 4.26, 2.17], [7.0, 10.71, 11.51], [8.54, 1.89, 5.61], [4.17, 8.34, 1.48], [0.22, 1.53, 2.61], [6.25, 10.23, 7.22], [9.3, 7.38, 0.58], [10.28, 9.15, 9.3], [0.98, 5.87, 2.05]], "N": [[3.89, 2.58, 4.13], [4.15, 0.09, 11.32], [9.41, 7.84, 5.38], [9.53, 4.16, 7.31], [4.99, 2.06, 1.78], [11.35, 10.0, 0.12], [10.04, 0.25, 10.14], [1.05, 10.61, 3.93], [10.62, 1.47, 7.72], [3.56, 11.1, 8.96], [6.14, 7.91, 8.36], [2.27, 6.47, 6.14], [4.62, 8.2, 5.97], [0.62, 3.25, 6.84], [5.42, 6.5, 10.72], [5.49, 2.25, 10.64], [1.18, 5.57, 8.83], [4.06, 4.42, 9.42], [0.34, 7.57, 11.0], [5.01, 10.85, 2.2], [10.94, 3.01, 9.71], [1.15, 0.91, 9.5], [9.27, 8.78, 2.76], [3.55, 6.99, 8.49], [6.03, 0.72, 4.41], [1.48, 8.56, 1.75], [7.61, 1.88, 0.83], [11.24, 9.91, 6.31], [1.51, 0.28, 6.72], [5.02, 9.23, 10.7], [6.58, 6.67, 1.78], [7.86, 11.3, 2.5]], "O": [[9.26, 1.96, 3.13], [10.77, 3.18, 0.87], [6.41, 3.39, 8.29], [2.82, 0.97, 2.05], [8.73, 9.67, 7.34], [4.19, 1.92, 8.63], [0.36, 4.97, 11.3], [2.24, 9.24, 6.3], [1.12, 10.05, 8.56], [9.12, 10.58, 4.88], [2.69, 6.15, 11.02], [5.54, 5.82, 6.74], [9.29, 4.85, 11.05], [6.66, 3.37, 3.97], [9.95, 0.4, 1.22], [0.09, 7.96, 3.96], [0.59, 7.75, 7.7], [7.6, 8.31, 10.57], [6.81, 9.71, 3.98], [6.21, 4.23, 0.55], [2.34, 3.56, 1.93], [10.09, 6.19, 3.18], [6.22, 0.13, 9.27], [11.37, 0.97, 5.19], [2.69, 8.32, 3.99], [2.37, 9.54, 11.14]], "Si": [[1.93, 11.5, 8.48], [0.89, 9.23, 7.18], [3.69, 10.22, 10.47], [5.13, 3.19, 9.24], [1.97, 6.65, 7.83], [1.24, 9.0, 3.35], [6.1, 2.57, 0.52], [0.41, 11.12, 5.39], [0.98, 8.91, 0.18], [10.81, 3.3, 7.9], [6.05, 5.85, 0.49], [5.54, 2.24, 3.82], [4.94, 7.22, 7.37], [6.29, 11.16, 3.26], [9.58, 9.41, 6.02], [8.44, 10.0, 3.48], [0.35, 1.6, 6.67], [8.59, 1.09, 1.95], [3.01, 7.91, 5.58], [3.92, 5.99, 9.88], [11.18, 1.26, 9.35], [4.25, 0.42, 1.33], [10.67, 3.98, 11.13], [10.59, 11.37, 11.59], [10.08, 7.72, 3.81], [6.04, 8.07, 10.03], [4.75, 0.74, 9.72], [3.4, 2.53, 2.52], [1.07, 6.19, 10.39]]}}, "density": {"method": "The volume that VASP's r²SCAN+rVV10 gave after the learned potential's quench.", "known_error": "It was 4% from the measured density (root mean square) in 45 oxide glasses and dense films.", "g_per_cm3": 4.06}, "thermal_conductivity": {"method": "Calculated by the harmonic theory of Allen and Feldman, in r²SCAN+rVV10 without spin, by our plane-wave PAW DFT code. That relaxed the cell's atoms again at its volume, to 0.003 eV/Å, and found its force constants by perturbation theory, at 500 eV and Γ. They were interpolated to 4×4×4 wavevectors, with the long-ranged forces of the Born charges. A mode's diffusivity sums its couplings to the others by the heat flux, and we gave that sum's delta function a Gaussian's standard deviation of 1.3 meV, which is four spacings of the lower half of the modes. The modes have Bose–Einstein statistics, and the structure is frozen at every temperature. Anharmonicity, the long free paths of sound waves, any electrons' heat and a film's interfaces are left out.", "known_error": "It usually reads low, and it failed its check on films. For about 55 bulk oxide glasses at room temperature, it gave a median 0.8 of the measured value, and 0.65 to 1.1 for eight in ten. About a quarter of those were measured as diffusivities, which we multiplied by our own heat capacities. For 19 oxide and nitride films the median was 0.8 too, but that range was 0.5 to 1.6, and it predicted the changes between one laboratory's films no better than assuming none. In–Zn and In–Ga–Zn oxides read 0.45 to 0.75, and no oxide of Hf or Zr could be checked. Other temperatures are nearly unchecked, and the cold values can be much lower still, as Si₃N₄'s was at 100 K.", "at_300_k_w_per_m_k": 0.539, "along_x_y_and_z_at_300_k_w_per_m_k": [0.514, 0.592, 0.51], "by_temperature_w_per_m_k": {"100 K": 0.272, "150 K": 0.372, "200 K": 0.445, "250 K": 0.498, "300 K": 0.539, "400 K": 0.593, "500 K": 0.626, "600 K": 0.647}}, "dielectric_response": {"method": "Perturbation theory in r²SCAN+rVV10 by our DFT code, on a shifted 2×2×2 mesh, with the ions' part from the harmonic modes at Γ. One soft mode can dominate that part in a cell.", "known_error": "These weren't themselves checked against measurements. In 356 oxide cells both constants were a median 2% above those of a method in VASP, whose static constant erred by about 25% against measured oxides. That one was 1.6 to 1.8 times too high for five of nine films with much La or Zr, and only 0.4 to 0.6 of the four highest measured constants, those of Nb₂O₅, SrTa₂O₆, LaLuO₃ and a bismuth borate.", "electronic_dielectric_constant": 3.55, "static_dielectric_constant": 10.9, "mean_born_charges_e": {"Ba": 2.67, "N": -2.35, "O": -2.05, "Si": 2.96}}, "run_times": ["r²SCAN+rVV10 relaxation, perturbation theory with a field and Allen–Feldman sums in our DFT code (103 atoms): 496 s on 16 vCPUs (AMD EPYC)."]}